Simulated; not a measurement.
{"formula": "Y2NiIr4Si3", "space_group": "P-4m2", "property": "Mössbauer parameters", "of": {"nucleus": "193Ir"}, "method": {"name": "r²SCAN", "program": "dft", "known_error": "These runs use the DFT code's usual PAW data, as the ground state did."}, "notes": ["The hyperfine field rests on the calculated magnetic order, leaves out its orbital and dipolar parts, which can be as large, and isn't given as a value. It has hardly been tested at this nucleus, and may be several times off.", "Spin–orbit coupling is left out, which can move the gradients at and beside Ir. In our tests it moved some heavy elements' by next to nothing, and Bi's in Bi₂Se₃ by over half.", "The gradients are those of the magnetic state, whose order, uneven filling of the orbitals or slight distortion can give a site a gradient or an asymmetry that the structure's symmetry forbids.", "Where the asymmetry is near 1, the signs and Vzz's axis say little."], "caution": "The crystal's structure or ground state is in some doubt; see the notes after the results.", "structure": {"cell": {"a": 4.078, "c": 9.885}, "sites": [["Y", "2g", 0, 0.5, 0.2461], ["Ni", "1a", 0, 0, 0], ["Ir", "1c", 0.5, 0.5, 0.5], ["Ir", "1d", 0, 0, 0.5], ["Ir", "2g", 0, 0.5, 0.8674], ["Si", "1b", 0.5, 0.5, 0], ["Si", "2g", 0, 0.5, 0.63]], "relaxed_in": "r²SCAN", "starting_structure": "a calculated one from the Alexandria database"}, "values": {"sites": {"Ir1": {"isomer_shift_mm_per_s": 0.11, "quadrupole_splitting_mm_per_s": 2.25, "Vzz_1e21_V_per_m2": 14.6, "asymmetry": 0, "Vzz_axis": "along c", "contact_hyperfine_field_T": null}, "Ir2": {"isomer_shift_mm_per_s": 0.06, "quadrupole_splitting_mm_per_s": 2.73, "Vzz_1e21_V_per_m2": 17.7, "asymmetry": 0, "Vzz_axis": "along c", "contact_hyperfine_field_T": null}, "Ir3": {"isomer_shift_mm_per_s": 1.4, "quadrupole_splitting_mm_per_s": -2.15, "Vzz_1e21_V_per_m2": -12.2, "asymmetry": 0.97, "Vzz_axis": "along c (towards a neighbouring Si)", "contact_hyperfine_field_T": null}}, "mean_isomer_shift_mm_per_s": 0.74}, "ground_state": {"method": "r²SCAN", "program": "dft", "energy_above_hull_meV_per_atom": 32, "magnetic_order": "antiferromagnetic", "kind_of_order_is_decided_in_this_method": false}, "notes_on_the_results": {"notes": ["The parameters are for atoms at rest. Velocities are for the γ ray of 73 keV. The splitting has the sign of eQVzz, for the ground level's tabulated quadrupole moment Q of +751 mb (Stone, IAEA, INDC(NDS)-0833, 2021). A site's number counts its element's sites in the structure's order.", "At Ir1 the calculation gives a contact hyperfine field of zero.", "At Ir2 the calculation gives a contact hyperfine field of zero.", "At Ir3 the calculation gives a contact hyperfine field of size 12.7 T.", "By Löwdin's projections in the DFT code, Ir1's d orbitals hold 8.11 electrons, and dxy + dx²−y² − (dxz + dyz)/2 − dz² is −0.18, with z along the axis of Vzz; Ir2's d orbitals hold 8.12 electrons, and dxy + dx²−y² − (dxz + dyz)/2 − dz² is −0.20, with z along the axis of Vzz; Ir3's d orbitals hold 8.17 electrons, and dxy + dx²−y² − (dxz + dyz)/2 − dz² is +0.04, with z along the axis of Vzz. These counts move charge from anions to cations, so they compare only between sites with like neighbours, and to about 0.03 electron. A positive imbalance makes Vzz more positive, but uneven p orbitals, which aren't counted, often outweigh it.", "The isomer shift is against Ir metal, from the density at the nucleus by a straight line that is fitted to the measured shifts of 7 sites. So few sites make the known error itself unsure, and five of them are complex ions, which we calculated in salts of our own choice.", "The remaining notes are on the crystal's structure and ground state.", "The magnetic order is undecided, since the lowest states are too close to rank with confidence. DFT often gives a metal weak moments that the real one lacks, so this one's may not be real."]}, "run_times": {"this_property": ["r²SCAN single point with electric field gradients (20 atoms, 576 k-points, spin-polarised): 3.4 min on 16 vCPUs (Intel Xeon).", "r²SCAN single point with electric field gradients on a coarser k-mesh as a check (20 atoms, 288 k-points, spin-polarised): 5.3 min on 4 vCPUs (Intel Xeon).", "r²SCAN single point (20 atoms, 288 k-points, spin-polarised): 67 s on 16 vCPUs (AMD EPYC).", "Together these used 93 vCPU-minutes."]}}